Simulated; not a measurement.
{"material": "amorphous SiO₂/largely crystalline HfO₂ with an oxide layer of 75% Y and 25% Ge", "family": "dipole layers between amorphous silica and largely crystalline hafnia", "design": {"dopant": "Y", "codopant": "Ge", "share": 25}, "added_cations_1e14_per_cm2": {"Ge": 1.81, "Y": 5.44}, "method": "Learned potentials made this structure. NEP89 quenched the two films, and PET-MAD relaxed them, and then, with every mass set to 25 u, melted the middle of the stack at 5000 K, held it at 3200 K for 4.5 ps, cooled it to 1400 K in 9 ps and then to 100 K, and relaxed it. r²SCAN at 500 eV (PAW, Γ point, dipole correction) then relaxed it for up to 12 steps, towards 0.12 eV/Å. Atoms tagged 0 stayed where the potentials put them, and those tagged 2 moved as one body. The undoped stacks' and crystalline oxides' values were calculated beforehand in the DFT code, with the same PAW files. A threshold shift is the vacuum step of a blank, which is the same stack with a layer of HfO₂, less this stack's.", "check_against_measurements": "This method missed its check: for six elements, differences between mean shifts were 0.32 V off, where 0.25 was allowed and predicting no change gives 0.44. That supports a large change's direction, and not its size. The other quantities are unchecked. No measured shift was compared for Ge. Measured with Y alone, in other stacks: −0.14 V for 0.1 nm of its oxide, and −0.22 V for 0.7 nm (Zheng et al., IEEE Transactions on Electron Devices, 2022).", "limits": "There is no silicon channel, gate metal or fixed charge, and the layer was put at the interface by hand. The potentials have no explicit long-range electrostatics. PET-MAD's energies favour large dipoles more than r²SCAN's do, so it probably exaggerates differences between layers. The slab's free faces can set its gap. The melt's height is fixed by an assumed volume for each oxide, which the added thickness mostly repeats.", "note": "This is one small glass. Its step scatters from glass to glass by 0.6 to 1.2 V, depending on the layer, so only the mean of many is a prediction. A state's shares are as the DFT code divides it among the atoms, and another division would give other shares.", "zero_of_the_shifts": "The blank only adds HfO₂ to HfO₂, which should shift nothing, yet its vacuum step lies 0.26 ± 0.05 V from that of the stack with no layer, for an unknown cause. So the zero of these shifts is unsure by about that much, and those from the blank were mostly more negative than the measured ones.", "threshold_shift_of_all_cells_V": {"mean": -0.322, "standard_error": 0.075, "cells": 128, "mean_from_the_stack_with_no_layer": -0.057}, "r2SCAN": {"vacuum_step_hafnia_less_silica_eV": -1.584, "slab_gap_eV": 4.154, "highest_filled_state_shares": {"O": 0.93, "Si": 0.01, "Hf": 0.0, "Ge": 0.0, "Y": 0.06}, "lowest_empty_state_shares": {"O": 0.4, "Si": 0.0, "Hf": 0.6, "Ge": 0.0, "Y": 0.0}, "threshold_shift_V": -0.093, "largest_force_left_eV_per_angstrom": 0.081, "dopants": {"Ge": {"effective_coordination_number": 5.01, "oxygen_bond_angstrom": 1.842, "share_of_its_oxygens_on_Si": 0.11, "share_of_its_oxygens_on_Hf": 0.78}, "Y": {"effective_coordination_number": 5.17, "oxygen_bond_angstrom": 2.278, "share_of_its_oxygens_on_Si": 0.35, "share_of_its_oxygens_on_Hf": 0.57}}, "Si_O_Si_bridges": 44, "oxygens_on_one_Si": 8, "O_O_bonds": 0}, "structure_from_the_learned_potentials": {"cell_angstrom": [10.5, 10.5, 29.0], "elements": "O O O O Si O O Si Si Si O O Si O O O O Si Si O O O O O Si Si O Si O O O O O Si Si Si O Si Si Si Si O O O O O O Si O O O O O O O O O O Si Si Si O O Si O O Si O O O Si O O O Hf O O Hf O O O Hf O O Hf O Hf Hf O O O O Hf Hf Hf O O O Hf Hf O O O O O O O Hf Hf Hf Hf O O Hf Hf O O O O Hf O O Hf Hf O Hf O Hf O O O Hf O O O O O O Hf O O O O O Ge Y O O Y Ge O Y O O O O O O O O O O Y Y Y", "tags": "010010111110011101101110100110101000000001110010011010100001000001101110212112121222212221121112211222222211111112221111121121121212121222221211111111111111111111111", "positions_angstrom": [[6.782, 2.084, 7.33], [10.062, 0.082, 12.541], [2.41, 1.189, 8.127], [6.141, 0.869, 5.09], [1.638, 5.15, 12.159], [6.708, 7.78, 6.358], [5.748, 7.737, 11.719], [10.487, 0.901, 11.227], [10.451, 5.275, 9.666], [3.509, 9.14, 14.66], [2.963, 4.159, 12.284], [4.824, 8.987, 5.211], [7.979, 6.825, 6.776], [5.016, 2.42, 11.872], [4.716, 6.214, 9.644], [1.364, 5.224, 10.528], [10.348, 5.186, 8.012], [2.515, 0.285, 9.486], [8.446, 7.404, 9.728], [9.706, 1.882, 7.732], [1.339, 0.405, 10.567], [10.156, 7.355, 16.353], [9.87, 6.71, 10.137], [5.014, 4.557, 7.527], [5.203, 1.132, 10.888], [10.426, 5.354, 6.396], [1.465, 5.712, 5.944], [9.772, 3.564, 11.924], [2.344, 9.258, 9.005], [2.702, 5.34, 8.222], [9.525, 4.124, 10.403], [10.083, 3.88, 5.84], [8.49, 3.132, 12.813], [9.359, 0.531, 8.567], [7.016, 2.098, 5.717], [4.957, 0.007, 5.818], [5.346, 5.989, 5.268], [6.513, 0.741, 8.187], [1.21, 9.049, 7.85], [5.143, 7.518, 5.878], [9.977, 2.309, 6.186], [8.376, 8.668, 10.686], [0.346, 2.353, 11.802], [8.477, 6.609, 13.576], [9.336, 6.486, 5.901], [7.905, 10.429, 8.205], [3.806, 0.601, 10.334], [2.366, 6.455, 7.095], [0.948, 1.643, 5.851], [1.979, 8.909, 14.159], [6.137, 1.37, 9.613], [7.331, 5.355, 6.966], [1.896, 6.416, 13.084], [8.602, 1.874, 5.377], [4.055, 3.712, 9.917], [1.222, 7.476, 7.64], [6.362, 3.542, 5.317], [3.753, 7.246, 6.741], [2.174, 0.802, 6.531], [5.815, 6.372, 10.841], [5.979, 4.816, 6.247], [10.334, 9.829, 8.126], [5.356, 10.391, 7.416], [4.13, 4.898, 8.843], [1.809, 9.721, 6.503], [5.893, 10.466, 11.71], [4.361, 3.871, 11.522], [3.577, 0.885, 5.71], [9.334, 0.942, 10.117], [5.478, 5.053, 11.794], [5.911, 9.114, 12.579], [8.545, 7.534, 8.096], [7.616, 5.622, 22.083], [7.649, 10.295, 19.28], [2.364, 6.741, 22.38], [0.965, 6.579, 18.376], [5.714, 10.139, 16.137], [9.366, 1.49, 22.381], [2.511, 9.268, 19.336], [7.614, 8.148, 21.891], [7.809, 3.153, 18.167], [4.114, 4.158, 23.48], [4.106, 2.901, 21.897], [5.865, 8.114, 23.843], [2.364, 1.492, 22.381], [6.041, 1.416, 17.865], [5.866, 6.74, 22.375], [4.114, 9.407, 23.478], [2.367, 5.307, 23.91], [4.632, 3.92, 18.303], [3.432, 1.156, 17.867], [0.612, 8.148, 21.894], [7.517, 8.077, 19.586], [9.33, 2.595, 16.735], [3.946, 2.493, 19.509], [5.868, 5.306, 23.904], [0.613, 2.898, 21.899], [5.676, 1.781, 20.337], [1.562, 0.321, 18.374], [5.866, 1.49, 22.38], [9.366, 2.863, 23.852], [2.362, 8.114, 23.849], [5.865, 0.054, 23.906], [2.366, 0.056, 23.908], [4.114, 0.375, 22.088], [7.614, 2.898, 21.896], [0.403, 2.041, 18.031], [9.686, 9.277, 16.652], [7.537, 1.801, 19.62], [0.524, 3.05, 19.822], [9.514, 5.924, 17.808], [7.256, 9.374, 13.446], [9.619, 9.681, 14.731], [0.615, 9.403, 23.479], [7.616, 9.402, 23.477], [9.366, 0.053, 23.908], [2.383, 3.926, 19.576], [3.348, 0.212, 15.212], [9.428, 1.768, 20.299], [4.19, 8.106, 19.724], [7.648, 6.522, 18.267], [7.616, 0.373, 22.09], [2.762, 5.466, 18.307], [6.12, 3.509, 16.849], [9.364, 8.111, 23.846], [0.812, 7.988, 19.776], [10.009, 4.508, 19.116], [7.617, 4.156, 23.476], [9.385, 7.289, 20.107], [9.364, 5.305, 23.906], [10.476, 9.482, 18.698], [0.616, 4.155, 23.483], [5.648, 8.971, 18.559], [5.864, 2.866, 23.848], [2.171, 1.491, 20.142], [0.616, 0.372, 22.088], [0.617, 5.62, 22.09], [2.364, 2.865, 23.853], [9.367, 6.739, 22.377], [4.106, 8.15, 21.894], [7.733, 8.72, 17.201], [4.114, 5.624, 22.089], [10.096, 1.93, 15.023], [7.561, 2.742, 15.5], [6.873, 10.303, 17.558], [1.03, 0.386, 14.416], [4.784, 2.522, 15.751], [6.362, 5.292, 15.95], [9.092, 8.394, 12.731], [4.503, 0.952, 16.402], [5.918, 7.13, 20.335], [8.256, 1.02, 14.156], [3.792, 7.918, 15.688], [4.598, 9.146, 13.501], [1.026, 10.288, 16.531], [9.42, 4.607, 16.29], [0.198, 4.599, 12.792], [4.236, 6.793, 18.203], [7.256, 6.332, 10.118], [2.366, 5.248, 16.464], [2.54, 6.852, 20.274], [8.454, 0.613, 16.804], [8.103, 4.8, 14.409], [1.704, 6.826, 15.178], [5.805, 7.345, 16.736]]}, "structure_after_r2SCAN": {"cell_angstrom": [10.5, 10.5, 29.0], "elements": "O O O O Si O O Si Si Si O O Si O O O O Si Si O O O O O Si Si O Si O O O O O Si Si Si O Si Si Si Si O O O O O O Si O O O O O O O O O O Si Si Si O O Si O O Si O O O Si O O O Hf O O Hf O O O Hf O O Hf O Hf Hf O O O O Hf Hf Hf O O O Hf Hf O O O O O O O Hf Hf Hf Hf O O Hf Hf O O O O Hf O O Hf Hf O Hf O Hf O O O Hf O O O O O O Hf O O O O O Ge Y O O Y Ge O Y O O O O O O O O O O Y Y Y", "tags": "010010111110011101101110100110101000000001110010011010100001000001101110212112121222212221121112211222222211111112221111121121121212121222221211111111111111111111111", "positions_angstrom": [[6.782, 2.084, 7.33], [10.053, -0.033, 12.486], [2.41, 1.189, 8.127], [6.141, 0.869, 5.09], [1.644, 5.047, 12.108], [6.708, 7.78, 6.358], [5.771, 7.695, 11.641], [10.509, 0.829, 11.215], [10.448, 5.22, 9.657], [3.457, 8.946, 14.531], [2.96, 4.051, 12.251], [4.824, 8.987, 5.211], [7.979, 6.825, 6.776], [5.024, 2.38, 11.858], [4.716, 6.204, 9.634], [1.371, 5.149, 10.487], [10.348, 5.186, 8.012], [2.546, 0.264, 9.476], [8.449, 7.354, 9.72], [9.706, 1.882, 7.732], [1.378, 0.373, 10.566], [10.11, 7.143, 16.26], [9.861, 6.647, 10.153], [5.014, 4.557, 7.527], [5.233, 1.085, 10.895], [10.426, 5.354, 6.396], [1.465, 5.712, 5.944], [9.776, 3.48, 11.888], [2.36, 9.244, 8.988], [2.702, 5.34, 8.222], [9.538, 4.047, 10.369], [10.083, 3.88, 5.84], [8.482, 3.027, 12.738], [9.359, 0.531, 8.567], [7.016, 2.098, 5.717], [4.957, 0.007, 5.818], [5.346, 5.989, 5.268], [6.513, 0.741, 8.187], [1.21, 9.049, 7.85], [5.143, 7.518, 5.878], [9.977, 2.309, 6.186], [8.367, 8.609, 10.684], [0.356, 2.273, 11.809], [8.46, 6.445, 13.524], [9.336, 6.486, 5.901], [7.905, 10.429, 8.205], [3.852, 0.531, 10.324], [2.366, 6.455, 7.095], [0.948, 1.643, 5.851], [1.927, 8.734, 14.035], [6.164, 1.347, 9.627], [7.331, 5.355, 6.966], [1.923, 6.318, 13.007], [8.602, 1.874, 5.377], [4.062, 3.691, 9.891], [1.222, 7.476, 7.64], [6.362, 3.542, 5.317], [3.753, 7.246, 6.741], [2.174, 0.802, 6.531], [5.834, 6.317, 10.806], [5.979, 4.816, 6.247], [10.334, 9.829, 8.126], [5.356, 10.391, 7.416], [4.13, 4.898, 8.843], [1.809, 9.721, 6.503], [5.946, 10.457, 11.76], [4.367, 3.819, 11.493], [3.577, 0.885, 5.71], [9.355, 0.924, 10.115], [5.478, 5.008, 11.766], [5.919, 9.039, 12.538], [8.545, 7.534, 8.096], [7.56, 5.357, 21.944], [7.591, 10.036, 19.159], [2.308, 6.476, 22.24], [0.932, 6.301, 18.238], [5.662, 9.856, 16.035], [9.31, 1.225, 22.242], [2.46, 8.986, 19.215], [7.558, 7.884, 21.752], [7.721, 2.899, 18.053], [4.058, 3.893, 23.34], [4.05, 2.636, 21.757], [5.808, 7.849, 23.703], [2.308, 1.228, 22.242], [5.963, 1.152, 17.717], [5.81, 6.475, 22.235], [4.057, 9.142, 23.338], [2.311, 5.042, 23.77], [4.559, 3.669, 18.173], [3.378, 0.903, 17.756], [0.555, 7.883, 21.754], [7.452, 7.806, 19.435], [9.277, 2.389, 16.641], [3.884, 2.238, 19.384], [5.811, 5.041, 23.764], [0.556, 2.634, 21.759], [5.616, 1.516, 20.2], [1.515, 0.049, 18.27], [5.809, 1.225, 22.24], [9.309, 2.598, 23.712], [2.306, 7.85, 23.71], [5.808, -0.211, 23.767], [2.309, -0.209, 23.768], [4.058, 0.11, 21.948], [7.558, 2.633, 21.756], [0.344, 1.764, 17.915], [9.643, 9.06, 16.552], [7.478, 1.536, 19.494], [0.462, 2.786, 19.683], [9.456, 5.698, 17.693], [7.259, 9.211, 13.423], [9.603, 9.486, 14.635], [0.558, 9.138, 23.339], [7.559, 9.138, 23.337], [9.309, -0.212, 23.768], [2.309, 3.652, 19.412], [3.304, -0.008, 15.135], [9.367, 1.511, 20.168], [4.14, 7.823, 19.582], [7.572, 6.26, 18.122], [7.559, 0.108, 21.95], [2.737, 5.178, 18.138], [6.067, 3.274, 16.722], [9.308, 7.846, 23.706], [0.774, 7.702, 19.634], [9.941, 4.222, 18.945], [7.56, 3.891, 23.337], [9.334, 7.007, 19.943], [9.308, 5.04, 23.766], [10.431, 9.217, 18.591], [0.559, 3.89, 23.343], [5.592, 8.712, 18.455], [5.807, 2.601, 23.708], [2.118, 1.226, 20.022], [0.559, 0.107, 21.949], [0.561, 5.355, 21.95], [2.307, 2.6, 23.714], [9.31, 6.474, 22.237], [4.05, 7.885, 21.754], [7.694, 8.466, 17.1], [4.058, 5.359, 21.949], [10.06, 1.723, 14.953], [7.52, 2.53, 15.386], [6.836, 10.051, 17.433], [1.018, 0.214, 14.347], [4.752, 2.268, 15.627], [6.276, 5.061, 15.829], [9.124, 8.223, 12.706], [4.483, 0.704, 16.313], [5.859, 6.849, 20.195], [8.238, 0.834, 14.036], [3.742, 7.699, 15.529], [4.56, 9.025, 13.387], [0.993, 10.028, 16.431], [9.336, 4.393, 16.177], [0.2, 4.525, 12.743], [4.172, 6.549, 18.031], [7.272, 6.257, 10.081], [2.312, 4.996, 16.302], [2.5, 6.568, 20.14], [8.399, 0.382, 16.698], [7.986, 4.63, 14.315], [1.653, 6.64, 15.09], [5.736, 7.128, 16.578]]}, "run_times": ["melt and quench of 2 cells with the learned potential PET-MAD, 64 runs (165 atoms): 2,286 to 6,324 s each on 4 vCPUs (AMD EPYC, Intel Xeon).", "r²SCAN relaxation, 128 runs (165 atoms): 93 to 1,275 s each on 16 vCPUs (AMD EPYC, Intel Xeon).", "HSE06 single point, 4 runs (165 atoms): 415 to 929 s each on 16 vCPUs (AMD EPYC, Intel Xeon)."]}